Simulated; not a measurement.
{"formula": "CaMgCu", "space_group": "P2_1/c", "property": "optical response and colour of a metal", "method": {"name": "r²SCAN", "program": "dft", "known_error": "In our tests on 21 metals, its reflectance near 633 nm missed the measured one by 4 percentage points in the median, but by 19 to 28 in copper, TiN and AuAl₂, and in an earlier test by 38 in VN."}, "notes": ["The spectrum is that of independent particles, without local fields or spin–orbit coupling. The free electrons' damping isn't calculated, but taken as 0.1 eV. The transitions between bands are smeared by 0.1 eV, and their lifetimes, which would smooth peaks and dips, are left out.", "A reflectance is a flat surface's at normal incidence, and the colour is that of its mirror reflection in daylight. They and ε are means over polarisations. The film is free-standing and has that mean ε, and the sunlight is AM1.5G. The sphere is far smaller than the wavelength, and a value for a range is a mean over photon energy.", "r²SCAN puts the filled d bands of Cu too high, so any transitions from them begin too low, in a true metal by some tenths of an eV.", "The lowest plasmon is taken as the first energy at which ε₁ rises through zero with an ε₂ under 2, or under 5 if that zero is sharp. The strongest peak of energy loss can lie far higher. Over 8 eV ε₁ often grazes zero, so the plasmon can be many eV wide, and another zero could have counted. Its energy hasn't been tested against measurement."], "structure": {"cell": {"a": 6.482, "b": 5.716, "c": 7.986, "beta": 111.13}, "sites": [["Ca", "4e", 0.1648, 0.1074, 0.3681], ["Mg", "4e", 0.4178, 0.61, 0.3036], ["Cu", "4e", 0.1764, 0.5999, 0.525]], "relaxed_in": "r²SCAN", "starting_structure": "a calculated one from the Alexandria database"}, "values": {"unscreened_plasma_energy_of_free_electrons_eV": 4.14, "least_unscreened_plasma_energy_over_polarisations_eV": 3.65, "polarisation_of_plasmon_and_onset": "in the direction in which the crystal conducts best", "lowest_plasmon_eV": 10.08, "interband_onset_eV": null, "reflectance_percent": {"450 nm": 69, "550 nm": 79, "633 nm": 80, "650 nm": 80}, "permittivity_at_633_nm": {"ε1": -16, "ε2": 8.6}, "interband_ε2": {"0.5 eV": 104, "0.75 eV": 63, "1 eV": 35, "1.25 eV": 22, "1.5 eV": 16, "2 eV": 7.9, "3 eV": 3.7, "5 eV": 3.2}, "plasmonic_quality_−ε1/ε2_at_633_nm": 1.8, "colour_CIELAB": {"L*": 91, "a*": -2, "b*": 7, "C*": 8}, "sunlight_absorbed_by_an_opaque_piece_percent": 21, "daylight_through_a_10_nm_film_percent": 43, "width_of_hyperbolic_range_eV": 0.0, "absorption_of_a_small_sphere_in_water_um2_per_um3": {"400 to 700 nm": 33, "700 to 1350 nm": 3.1}, "mean_interband_ε2_from_800_to_2500_nm": 42}, "ground_state": {"method": "r²SCAN", "program": "dft", "energy_above_hull_meV_per_atom": 17, "magnetic_order": "none"}, "notes_on_the_results": {"notes": ["The free electrons' plasma energy is 4.14 eV (4.8 nearly perpendicular to the bc plane, 3.9 at 5° from c and 3.6 along b). The plasmon is given for light polarised in the direction in which the crystal conducts best. With the transitions between bands, the lowest plasmon lies at 10.08 eV, where that polarisation's ε₁ rises through zero and ε₂, with the free electrons' part, is 0.51.", "For light polarised in the direction in which the crystal conducts best, the ε₂ of the transitions between bands is already over 1 at 0.3 eV, the lowest energy that is looked at, so no onset is given. A clear window, in which it stays under 1 just above the plasmon, is looked for only where the plasmon lies under 5 eV.", "At 633 nm, depending on the polarisation, the reflectance runs from 76 to 86%, a contrast of 10 points.", "The absorption of a small sphere of it in water has no strong, clear peak between 0.5 and 5 eV, but rises to 117 μm² per μm³ by 5 eV. The sphere's plasmon needs ε₁ near −3.5 and a small ε₂."]}, "run_times": {"this_property": ["r²SCAN single point with independent-particle optics (12 atoms, 216 k-points, 108-point k-mesh for the optics, 178 bands, k·p interpolation between the k-points): 55 s on 16 vCPUs (Intel Xeon)."]}}